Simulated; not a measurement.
{"formula": "ZnSnO3", "space_group": "R3c", "property": "point defect", "of": {"defect": "interstitial Zn"}, "method": {"name": "r²SCAN supercell at one k-point, searched from several starting structures in PBEsol, relaxed in VASP, given its energies by single points in our DFT code, corrected for its size, and set against HSE06's band edges", "program": "VASP 6.6.1 for the supercells' structures, with our DFT code for their energies, our DFT code for the band edges and the permittivity, and pydefect 0.10.1 for the correction", "known_error": "This sort of defect wasn't checked systematically, but donors' levels deeper than 0.1 eV were 0.4 eV from measured ones on average, and anion vacancies' 0.6 eV; formation energies were 0.5 eV off for Schottky and Frenkel pairs, nearly all in halides, and a like calculation of neutral oxygen vacancies was 0.8 eV off. All those tests but the oxygen vacancies' had VASP's energies for the supercells, and not our DFT code's. The cells weren't relaxed again in our DFT code, which would usually change the energies only slightly."}, "notes": ["Charges from +2 to 0 were calculated, in a supercell of 80 atoms whose images lie 10.5 Å apart. There, at one mean-value k-point, away from Γ, VASP relaxed six defect structures with PBEsol, and then, with r²SCAN, the best at each charge that the defect held. A relaxation stops, often at its first step in the second functional, once it is predicted to gain under 4 meV more in the first or 8 meV in the second, and that gain is counted. One that runs out of steps may have up to 50 meV left. The size correction (after Kumagai and Oba) uses a static permittivity of 13 to 22 by axis.", "Only its likeliest places were calculated, so a lower one may have been missed. Only the nearest neighbours are listed, so longer bonds may be left out. HSE06 often makes so wide a gap too narrow, by a few tenths of an eV or, in the widest, by over 2 eV, so levels may lie further from one edge or both than is given, and one just inside the true gap may be missed. The edges' error also passes into the formation energies of charged states, and of those with a shallow or localised carrier.", "The remaining notes are on the crystal's structure and ground state.", "The gap of an oxide of Zn, Cd, In or tetravalent Sn in r²SCAN is often half the real one."], "caution": "Some of these results are doubtful; see the notes after them.", "structure": {"cell": {"a": 5.27, "c": 14.02}, "sites": [["Zn", "6a", 0, 0, 0], ["Sn", "6a", 0, 0, 0.2179], ["O", "18b", 0.0358, 0.3569, 0.2876]], "relaxed_in": "r²SCAN", "starting_structure": "a calculated one from the Materials Project"}, "values": {"host_band_gap_eV": 3.14, "stable_charges": [2, 1, 0], "further_charges_may_be_stable": true, "transition_levels": [{"charges": "+2/+1", "above_valence_band_eV": 3.09, "below_conduction_band_eV": 0.05, "kind": "shallow donor"}, {"charges": "+1/0", "above_valence_band_eV": 3.13, "below_conduction_band_eV": 0.01, "kind": "shallow donor"}], "formation_energy_with_fermi_level_at_valence_band_top_eV": {"+2": -3.9, "+1": -0.82, "0": 2.31}, "formation_energy_with_fermi_level_in_mid_gap_eV": -0.76, "growth_for_these_energies": {"favours_the_defect": "most", "chemical_potentials_from_elements_at_0_K_eV": {"Zn": -0.47}, "in_equilibrium_with": ["the phases into which the crystal would decompose, in its place", "elemental Sn", "solid ZnO from the Materials Project"]}, "opposite_growth": {"chemical_potentials_from_elements_at_0_K_eV": {"Zn": -2.17}, "in_equilibrium_with": ["the phases into which the crystal would decompose, in its place", "O₂ gas at 1000 K and 1 bar", "solid SnO₂ from the Materials Project"], "adds_to_formation_energy_eV": 1.7}}, "ground_state": {"method": "r²SCAN", "program": "our DFT code", "energy_above_hull_meV_per_atom": 32, "magnetic_order": "none"}, "notes_on_the_results": {"notes": ["Aligned by the mean electrostatic potential, HSE06's valence-band top lies 0.94 eV below r²SCAN's, and its conduction-band bottom 0.19 eV above r²SCAN's, whose gap is 2.01 eV with the supercell's settings. These values leave out spin–orbit coupling, which hardly changes the ground state's gap. Unless it is said below, a deep level stays put while those edges move, so its depth changes by that edge's shift.", "The formation energies and levels are from single points in our DFT code with r²SCAN, at the same k-point, on the structures that VASP relaxed: the perfect cell's and the defect's at a charge of +2. The elements' energies are our DFT code's too, as the chemical potentials are. The structures, the spins, the orbitals that decide which states count and the band masses are VASP's. So are r²SCAN's own gap and band edges above.", "The level (+2/+1) is shallow: no deeper state of its electron was found by a search that began in PBEsol, and a hydrogen-like model with a calculated band mass of 0.23 free-electron masses binds it by roughly 0.054 eV. The level (+1/0) is shallow: no deeper state of its electron was found by a search that began in PBEsol, and a hydrogen-like model with a calculated band mass of 0.23 free-electron masses binds it by roughly 0.013 eV.", "At a charge of +2, it has 6 O at 2.08 to 2.11 Å and 1 Zn at 2.30 Å.", "These energies put the crystal 32 meV per atom above its competing phases of other formulas, so it is taken as level with them, which narrows the chemical potentials' range or fixes them. From its element at 0 K, whatever else that would form, it costs 0.47 eV less.", "No run was made at a negative charge, since the search stops where PBEsol shows no level of the defect's own for more electrons, so such a state isn't ruled out.", "O₂ is taken as no richer than at 1000 K and 1 bar, and all else is at 0 K. With the Fermi level less than 1.95 eV above the valence-band top its energy is below zero, so it would form until it had pushed the Fermi level back.", "The remaining notes are on the crystal's structure and ground state.", "Only estimates put some other structures of this formula higher, so one may still be lower. They rest partly on a stored DFT result in VASP's r²SCAN+rVV10, shifted by a fit to the scale of our DFT code's r²SCAN, and partly on a structure that a learned potential relaxed, and DFT didn't."]}, "run_times": {"this_property": ["Our DFT code, r²SCAN single point, 3 runs: from 4 s (10 atoms, 108 k-points) to 2.4 min (80 atoms, 1 k-point) on 4 vCPUs, summing to 3.1 min.", "Our DFT code, HSE06 single point (10 atoms, 108 k-points): 14 s on 16 vCPUs (Intel Xeon).", "Our DFT code, r²SCAN single point with band energies (10 atoms, 196 k-points, bands at 4 k-points): 5 s on 4 vCPUs (AMD EPYC).", "Our DFT code, r²SCAN DFPT Γ-point phonons, permittivity and Born charges with their ground state (10 atoms, 5×5×5 k-mesh, further k-points of its own for the field's response): 28 s on 16 vCPUs (AMD EPYC).", "pydefect, finite-size charge corrections, 6 runs: 2 to 3 s each on 4 vCPUs, summing to 14 s.", "Its runs, timed or not, include those on the perfect crystal, and any on an element, but not those behind its hull of competing phases."]}}